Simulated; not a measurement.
{"series": "On α-AlF₃(01-12) at its sixfold site, AlCl(CH₃)₂ hands one Cl after another to one Al atom", "what_changes": "the number that the atom has already", "about": "These values are gathered from the members' own records, and the series may have further members that aren't given here. A pair of members is compared in the methods that have both. The methods disagree on it if two put it in opposite orders, each by more than any stated margin, and it's otherwise too close to tell if one is within that margin. Signs are counted likewise. A percentage is null where the mean size is within the margin. Agreement between methods doesn't show that they're right.", "quantities": [{"quantity": "the adsorption energy, in eV", "methods_and_checks": ["A model of a step in thermal atomic layer etching. Materials and reagents are varied systematically, so this pair needn't be a known or workable etch. A star marks what is bound to the surface. Each gas is the one written molecule, though some would condense or form dimers, as those of Al and Ga do strongly. Plane-wave PAW DFT on slabs in the DFT code, with no zero-point terms. A learned potential proposed the structures, r²SCAN+rVV10 converged them, and any other method is a single point on those. This sort missed our check against the temperatures at which chlorosilanes begin to exchange Cl for F on fluoride powders, which tests only an order. Over 14 cases, the path's highest point over the free reagent in r²SCAN+rVV10 put 16 of 22 like pairs (73%) in the measured order, where the mark was 75% and chance gives 50%. No other reagent or sort of surface was tested. Si(CH₃)₄, which doesn't react, lay above SiCl₄ on 5 of the 5 fluorides that have both values, where the mark was 5 of 6. No single step's measured barrier was found. RPBE has no dispersion term, so can put a state that dispersion binds, as it does a large adsorbed molecule, far too high. The methods' agreement is therefore also counted without it. A search with twice the effort and another seed led DFT to a highest saddle or a product over 0.1 eV lower in 8 of 28 repeated cases (by up to 1.19 eV), and to another sort of outcome in 3. On bare oxides alone, it found a lower one in 4 of 7. "], "members": [{"member": "0", "note": "F* + AlCl(CH₃)₂ → Cl* + AlF(CH₃)₂. The gas is bound as an adduct, by its Al to the surface's F. Its own record lists a doubt.", "r²SCAN+rVV10": -2.34, "HSE06-D3(BJ)": -2.25, "rev-vdW-DF2": -2.04, "RPBE": -1.13, "ωB97M-V": -2.29}, {"member": "1", "note": "F* + AlCl(CH₃)₂ → Cl* + AlF(CH₃)₂. The gas is bound as an adduct, by its Al to the surface's F. Once the gas had left, the ligand moved to another atom.", "r²SCAN+rVV10": -2.25, "HSE06-D3(BJ)": -2.16, "rev-vdW-DF2": -1.92, "RPBE": -0.96, "ωB97M-V": -2.19}, {"member": "2", "note": "F* + AlCl(CH₃)₂ → Cl* + AlF(CH₃)₂. The gas is bound as an adduct, by its Al to the surface's F. Once the gas had left, the ligand moved to another atom. The forms with several ligands are from one search alone. Its starting surface may be metastable.", "r²SCAN+rVV10": -2.28, "HSE06-D3(BJ)": -2.21, "rev-vdW-DF2": -1.96, "RPBE": -0.98, "ωB97M-V": -2.23}], "agreement": {"margin": 0.03, "all methods but RPBE": {"on_each_member's_sign": {"agree": 3, "disagree": 0}, "on_each_pair's_order": {"agree": 2, "disagree": 0, "too_close_to_tell": 1}}, "all methods": {"on_each_member's_sign": {"agree": 3, "disagree": 0}, "on_each_pair's_order": {"agree": 2, "disagree": 0, "too_close_to_tell": 1}}, "HSE06-D3(BJ) against r²SCAN+rVV10": {"on_each_member's_sign": {"agree": 3, "disagree": 0}, "on_each_pair's_order": {"agree": 2, "disagree": 0, "too_close_to_tell": 1}, "mean_difference": 0.0833, "mean_absolute_difference_as_percent_of_the_mean_size": 3.6, "mean_absolute_difference_in_changes_between_members_as_percent_of_their_mean_size": 22.2}, "rev-vdW-DF2 against r²SCAN+rVV10": {"on_each_member's_sign": {"agree": 3, "disagree": 0}, "on_each_pair's_order": {"agree": 2, "disagree": 0, "too_close_to_tell": 1}, "mean_difference": 0.317, "mean_absolute_difference_as_percent_of_the_mean_size": 13.8, "mean_absolute_difference_in_changes_between_members_as_percent_of_their_mean_size": 33.3}, "ωB97M-V against r²SCAN+rVV10": {"on_each_member's_sign": {"agree": 3, "disagree": 0}, "on_each_pair's_order": {"agree": 2, "disagree": 0, "too_close_to_tell": 1}, "mean_difference": 0.0533, "mean_absolute_difference_as_percent_of_the_mean_size": 2.3, "mean_absolute_difference_in_changes_between_members_as_percent_of_their_mean_size": 11.1}, "RPBE against r²SCAN+rVV10": {"on_each_member's_sign": {"agree": 3, "disagree": 0}, "on_each_pair's_order": {"agree": 2, "disagree": 0, "too_close_to_tell": 1}, "mean_difference": 1.27, "mean_absolute_difference_as_percent_of_the_mean_size": 55.3, "mean_absolute_difference_in_changes_between_members_as_percent_of_their_mean_size": 100.0}}}, {"quantity": "the reaction energy, in eV", "methods_and_checks": ["A model of a step in thermal atomic layer etching. Materials and reagents are varied systematically, so this pair needn't be a known or workable etch. A star marks what is bound to the surface. Each gas is the one written molecule, though some would condense or form dimers, as those of Al and Ga do strongly. Plane-wave PAW DFT on slabs in the DFT code, with no zero-point terms. A learned potential proposed the structures, r²SCAN+rVV10 converged them, and any other method is a single point on those. This sort missed our check against the temperatures at which chlorosilanes begin to exchange Cl for F on fluoride powders, which tests only an order. Over 14 cases, the path's highest point over the free reagent in r²SCAN+rVV10 put 16 of 22 like pairs (73%) in the measured order, where the mark was 75% and chance gives 50%. No other reagent or sort of surface was tested. Si(CH₃)₄, which doesn't react, lay above SiCl₄ on 5 of the 5 fluorides that have both values, where the mark was 5 of 6. No single step's measured barrier was found. RPBE has no dispersion term, so can put a state that dispersion binds, as it does a large adsorbed molecule, far too high. The methods' agreement is therefore also counted without it. A search with twice the effort and another seed led DFT to a highest saddle or a product over 0.1 eV lower in 8 of 28 repeated cases (by up to 1.19 eV), and to another sort of outcome in 3. On bare oxides alone, it found a lower one in 4 of 7. "], "members": [{"member": "0", "note": "F* + AlCl(CH₃)₂ → Cl* + AlF(CH₃)₂. Its own record lists a doubt.", "r²SCAN+rVV10": 0.13, "HSE06-D3(BJ)": 0.1, "rev-vdW-DF2": 0.1, "RPBE": 0.21, "ωB97M-V": 0.1}, {"member": "1", "note": "F* + AlCl(CH₃)₂ → Cl* + AlF(CH₃)₂. Once the gas had left, the ligand moved to another atom. A first search with the ligand held on the reacting atom put it 0.5 eV higher in r²SCAN+rVV10.", "r²SCAN+rVV10": 0.13, "HSE06-D3(BJ)": 0.1, "rev-vdW-DF2": 0.1, "RPBE": 0.2, "ωB97M-V": 0.09}, {"member": "2", "note": "F* + AlCl(CH₃)₂ → Cl* + AlF(CH₃)₂. Once the gas had left, the ligand moved to another atom. A first search with the ligand held on the reacting atom put it 1.0 eV higher in r²SCAN+rVV10. The forms with several ligands are from one search alone. Its starting surface may be metastable.", "r²SCAN+rVV10": 0.15, "HSE06-D3(BJ)": 0.11, "rev-vdW-DF2": 0.12, "RPBE": 0.24, "ωB97M-V": 0.1}], "agreement": {"margin": 0.03, "all methods but RPBE": {"on_each_member's_sign": {"agree": 3, "disagree": 0}, "on_each_pair's_order": {"agree": 0, "disagree": 0, "too_close_to_tell": 3}}, "all methods": {"on_each_member's_sign": {"agree": 3, "disagree": 0}, "on_each_pair's_order": {"agree": 0, "disagree": 0, "too_close_to_tell": 3}}, "HSE06-D3(BJ) against r²SCAN+rVV10": {"on_each_member's_sign": {"agree": 3, "disagree": 0}, "on_each_pair's_order": {"agree": 0, "disagree": 0, "too_close_to_tell": 3}, "mean_difference": -0.0333, "mean_absolute_difference_as_percent_of_the_mean_size": 24.4, "mean_absolute_difference_in_changes_between_members_as_percent_of_their_mean_size": null}, "rev-vdW-DF2 against r²SCAN+rVV10": {"on_each_member's_sign": {"agree": 3, "disagree": 0}, "on_each_pair's_order": {"agree": 0, "disagree": 0, "too_close_to_tell": 3}, "mean_difference": -0.03, "mean_absolute_difference_as_percent_of_the_mean_size": 22.0, "mean_absolute_difference_in_changes_between_members_as_percent_of_their_mean_size": null}, "ωB97M-V against r²SCAN+rVV10": {"on_each_member's_sign": {"agree": 3, "disagree": 0}, "on_each_pair's_order": {"agree": 0, "disagree": 0, "too_close_to_tell": 3}, "mean_difference": -0.04, "mean_absolute_difference_as_percent_of_the_mean_size": 29.3, "mean_absolute_difference_in_changes_between_members_as_percent_of_their_mean_size": null}, "RPBE against r²SCAN+rVV10": {"on_each_member's_sign": {"agree": 3, "disagree": 0}, "on_each_pair's_order": {"agree": 0, "disagree": 0, "too_close_to_tell": 3}, "mean_difference": 0.08, "mean_absolute_difference_as_percent_of_the_mean_size": 58.5, "mean_absolute_difference_in_changes_between_members_as_percent_of_their_mean_size": null}}}]}